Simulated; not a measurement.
{"formula": "Y4SbP2", "space_group": "Cmcm", "property": "Mössbauer parameters", "of": {"nucleus": "121Sb"}, "method": {"name": "r²SCAN+rVV10", "program": "dft", "known_error": "These runs use the DFT code's usual PAW data, as the ground state did."}, "notes": ["The parameters are for atoms at rest. Velocities are for the γ ray of 37.13 keV. The coupling is eQVzz, for the ground level's tabulated quadrupole moment Q of −543 mb (Stone, IAEA, INDC(NDS)-0833, 2021).", "The hyperfine field rests on the calculated magnetic order, leaves out its orbital and dipolar parts, and isn't given as a value. At Sb in Pd₂MnSb it was 15% too large (Phys. Rev. C 13, OSTI 7362589).", "Spin–orbit coupling is left out, which can move the gradients at and beside Sb. In our tests it moved some heavy elements' by next to nothing, and Bi's in Bi₂Se₃ by over half.", "The gradients are those of the magnetic state, whose order, uneven filling of the orbitals or slight distortion can give a site a gradient or an asymmetry that the structure's symmetry forbids."], "caution": "The crystal's structure or ground state is in some doubt; see the notes after the results.", "structure": {"cell": {"a": 4.079, "b": 13.169, "c": 13.429}, "sites": [["Y", "4a", 0, 0, 0], ["Y", "4c", 0, 0.4381, 0.25], ["Y", "8f", 0, 0.2652, 0.6162], ["Sb", "4c", 0, 0.1088, 0.25], ["P", "8f", 0, 0.3663, 0.06]], "relaxed_in": "r²SCAN+rVV10", "starting_structure": "a calculated one from the Alexandria database"}, "values": {"sites": {"Sb": {"isomer_shift_mm_per_s": 1.6, "quadrupole_coupling_mm_per_s": 5.32, "Vzz_1e21_V_per_m2": -12.1, "asymmetry": 0.76, "Vzz_axis": "along a", "contact_hyperfine_field_T": null}}}, "ground_state": {"method": "r²SCAN+rVV10", "program": "dft", "energy_above_hull_meV_per_atom": 21, "magnetic_order": "antiferromagnetic"}, "notes_on_the_results": {"notes": ["At Sb the calculation gives a contact hyperfine field of size 0.8 T.", "By Löwdin's projections in the DFT code, Sb's valence shell holds 1.52 s and 3.99 p electrons, of which the p orbital along the axis of Vzz holds 1.36 electrons, and the two across it 1.32 each on average. These counts move charge from anions to cations, so they compare only between sites with like neighbours, and to about 0.03 electron. In our tests an imbalance of under 0.2 electron followed the gradient poorly. In a few test crystals an s electron was worth about −19 mm/s of shift, and a p electron +1.", "The isomer shift is against InSb, from the density at the nucleus by a straight line that is fitted to the measured shifts of 16 sites. How well it ranks similar crystals hasn't been tested.", "The remaining notes are on the crystal's structure and ground state.", "Only some starts reach its moments, and DFT often gives such a metal moments that the real one lacks, so this one's may not be real."]}, "run_times": {"this_property": ["r²SCAN+rVV10 single point with electric field gradients (28 atoms, 144 k-points, spin-polarised): 2.3 min on 16 vCPUs (Intel Xeon).", "r²SCAN+rVV10 single point with electric field gradients on a coarser k-mesh as a check (28 atoms, 90 k-points, spin-polarised): 93 s on 16 vCPUs (Intel Xeon).", "r²SCAN+rVV10 single point, 2 runs (28 atoms, 120 k-points, spin-polarised): 1.9 to 2.9 min each on 16 vCPUs (AMD EPYC).", "Together these used 2.3 vCPU-hours."]}}